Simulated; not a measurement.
{"step": "(CH3)2NNH2* → N(CH3)2* + NH2*", "covered_by": "(Cp)*, 3 in the cell, or 1.9 a nm²", "abbreviations": {"Cp": "cyclopentadienyl, C5H5"}, "face": "Rh(111)", "about": "Part of a network of reactions for the thermal atomic layer deposition of Rh on itself. The slab was cut from the crystal at rev-vdW-DF2's lattice (a = 3.811 Å), and is 6.6 Å thick, with its lowest 50% of atoms held. In rev-vdW-DF2's tests of this slab with Cl, CO and an adatom, a finer k-mesh than the energies' moved an energy of adsorption by up to 0.01 eV (0.6%), a wider cell (where the site was the same) by 0.04 eV (2.1%), and more held layers by 0.06 eV (3.0%), where the percentages are of those energies' mean size. The clean slab has no moment in rev-vdW-DF2, but r²SCAN+rVV10 has a magnetic state that is 3 meV an atom lower, which isn't used.", "method": "Plane-wave PAW DFT in our DFT code. rev-vdW-DF2 made the structures and vibrations, from starts that learned potentials proposed, and r²SCAN+rVV10, optB88-vdW and RPBE are single points on those structures. optB88-vdW is close kin to rev-vdW-DF2, so their agreement shows little. RPBE has no dispersion, so it binds large fragments too weakly, to the slab and to each other. A star marks what is adsorbed. Energies are electronic, with no zero-point energy unless they say so. PET-MAD ran with D3 dispersion. The slab is Rh100, with its lowest 50 atoms held, in a cell of 1.57 nm² by 22.5 Å, with a dipole correction. Its k-mesh is 2×2 shifted for structures and 3×3 for energies, which are extrapolated from a Gaussian smearing of 0.2 eV. Each energy had a search for lower electronic states. rev-vdW-DF2's also tested for a magnet, and the other methods have spin only where it found one. In a bond or a structure the slab's atoms are marked (s) and the layer's (l), and z is from the slab's highest atom under the layer alone. Atoms count as bonded within 1.22 times the sum of their covalent radii plus 0.1 Å, and hollows of different stacking aren't told apart. Wavenumbers are with the slab held still, so by the reduced mass the stretch of a bond to one of its atoms is too low, by up to about half where that atom is much the lighter. The layer is held still too, so the stretch of a heavy atom's bond to one of its light atoms can be several times too low. The layer's copies are spectators, and whatever the equation names is added to them. Every structure has that same count, which stay whole on the slab but are arranged anew, and its energy is taken against the layer alone, as its own search arranged it, which needn't be the lowest way. What is added can squeeze the spectators into the rest of a small cell, which can cost more than on a wide face at this coverage. Only a metal atom that is added, bare or in a complex, may bond to spectators, and not if one of its ligands is their like. Any other bond to one counts as another species, and so as another step. Whether such a layer would form, or last at a process's temperature, isn't tested here. Each reactant and product is at its lowest found, in a cell of its own with the whole layer.", "the_layer_alone_in_rev-vdW-DF2": {"copies_by_their_bonds": {"C to 1 Rh (×5)": 3}}, "search": "The learned potential PET-MAD began 18 scans and 40 guesses with the bonds half made, tried tops in 64 further arrangements of the spectators, and refined the lowest. DFT tried 3 of its lowest paths, and a lower one may exist. Moves between sites, of the spectators too, are taken to be faster than the step.", "known_errors": ["Against 15 barriers of small molecules on Ru, Rh, Ir and NiAl, derived from measurements (three are those of functionals that match molecular beams, one of them RPBE), the mean absolute error was 0.41 eV (46% of the mean size) in rev-vdW-DF2, 0.50 (55%) in r²SCAN+rVV10, 0.35 (39%) in optB88-vdW and 0.16 (18%) in RPBE. On average rev-vdW-DF2 put the 7 from the gas 0.56 eV (77%) too low, the 5 splittings on the surface 0.29 eV (31%) too low and the 3 recombinations 0.28 eV (22%) too high. In rev-vdW-DF2, 29 differences between them of over 0.2 eV (0.87 on average) were 58% off, and 86% had the right sign. So rev-vdW-DF2 missed our pass mark (0.2 eV and 25%, with differences under 50% off and 85% right in sign). RPBE met it. Trends between faces are barely tested. No measured case had a halogen, a precursor or a large ligand, or was on Mo or a silicide.", "That check is of clean faces. Among spectators only two values were checked, water's binding among O on Ru and CO's barrier to burning among O on Rh (with 0.44 of a layer, against the measured 0.5), and the mean absolute error was 0.18 eV (20% of the mean size) in rev-vdW-DF2, 0.33 (37%) in r²SCAN+rVV10, 0.18 (21%) in optB88-vdW and 0.27 (30%) in RPBE. These are too few for a pass.", "A lower arrangement may exist. A fragment that is no step's reactant has seldom had such a start.", "Of 161 random states and tops on covered faces, a search twice as long from another seed found one lower by over 0.1 eV for 29 (18%), by 1.12 eV at most, and only a higher one for 25. It found one for 1 of the 2 that had none.", "In 14 random cases with no spin in the narrower cells, VASP's r²SCAN+rVV10 gave the saddles' heights over their two ends within 0.008 eV of this program's on average (1.0% of their mean size), and 0.04 eV at worst."], "outcome": "The top is a saddle that was converged on DFT's forces, with a negative curvature along its mode. DFT relaxations from its two sides gave the structures before and after it. Those could stop at 0.05 eV/Å, so either may be a shelf and no true minimum.", "top_above_the_reactants_eV": {"covered": {"rev-vdW-DF2": 0.3, "r²SCAN+rVV10": 0.37, "optB88-vdW": 0.3, "RPBE": 0.4, "range": "0.10 eV, 29% of their mean size (0.07 eV without RPBE)"}, "clean": {"rev-vdW-DF2": 0.38, "r²SCAN+rVV10": 0.48, "optB88-vdW": 0.33, "RPBE": 0.33}}, "top_above_the_free_molecule_eV": {"covered": {"rev-vdW-DF2": -0.95, "r²SCAN+rVV10": -1.12, "optB88-vdW": -1.05, "RPBE": 0.54, "range": "1.66 eV, 181% of their mean size (0.17 eV without RPBE)", "signs": "differ, but only by RPBE's"}, "clean": {"rev-vdW-DF2": -1.32, "r²SCAN+rVV10": -1.5, "optB88-vdW": -1.4, "RPBE": -0.03}}, "rise_of_the_top_from_the_clean_face_eV": {"rev-vdW-DF2": 0.37, "r²SCAN+rVV10": 0.39, "optB88-vdW": 0.35, "RPBE": 0.58, "range": "0.23 eV, 54% of their mean size (0.04 eV without RPBE)", "signs": "agree"}, "rates": {"about": "By transition-state theory, at kT/h over the highest in free energy of the top and the two sides, with no tunnelling, diffusion or count of equivalent paths. Where two fragments meet, a constant is per site, and is to be multiplied by both coverages. The adsorbate's atoms vibrate harmonically on a rigid slab, with imaginary modes and those under 50 cm⁻¹ raised to that, which understates the entropy of what is loosely bound. They leave out the layer's own vibrations and the entropy of its arrangements. The products apart have no energy here, so no rise to them is counted.", "°C": [200, 300, 400], "forward": {"rev-vdW-DF2_zero_point_change_to_the_top_eV": -0.09, "rev-vdW-DF2_prefactor_over_the_top_at_300_°C_per_s": "2.5e+12", "log10_rate_constant_per_s": {"rev-vdW-DF2": [10.1, 10.5, 10.9], "r²SCAN+rVV10": [9.3, 9.9, 10.3], "optB88-vdW": [10.1, 10.5, 10.9], "RPBE": [9.1, 9.7, 10.2], "range": [1.0, 0.8, 0.7], "range_without_RPBE": [0.8, 0.6, 0.6]}}, "from_the_gas": {"about": "Of an ideal gas that is trapped at every collision, and then either leaves or takes this step, on 15 sites a nm². It assumes a free way to where the path begins, which may be a ready hole in the layer, so the real chance may be orders of magnitude lower.", "collisions_per_site_and_s_at_10_Pa": [10000.0, 9500.0, 8700.0], "log10_chance_per_collision_if_the_way_in_is_free": {"rev-vdW-DF2": [0.0, 0.0, 0.0], "r²SCAN+rVV10": [0.0, 0.0, 0.0], "optB88-vdW": [0.0, 0.0, 0.0], "RPBE": [-10.6, -9.5, -8.7], "range": [10.6, 9.5, 8.7], "range_without_RPBE": [0.0, 0.0, 0.0]}}}, "in_rev-vdW-DF2": {"apart": {"(CH3)2NNH2*": "N to 1 Rh", "NH2*": "N to 2 Rh"}, "along_the_path": {"before": {"eV_against_the_top_on_the_structures_mesh": -0.29, "parting_N5–N10_Å": 1.49, "bonded": "N to 1 Rh (×2)"}, "top": {"eV_against_the_top_on_the_structures_mesh": 0.0, "parting_N5–N10_Å": 1.95, "bonded": "N to 1 Rh (×2)"}, "after": {"eV_against_the_top_on_the_structures_mesh": -1.22, "parting_N5–N10_Å": 5.22, "bonded": "N to 2 Rh (×2)"}}, "at_the_top": {"bonds_to_the_slab_Å": {"N5–Rh(s)": [2.04], "N10–Rh(s)": [1.98]}, "own_bonds_Å": {"C1–N5": 1.46, "N5–C6": 1.46}, "bader_charge_e": -0.07, "bader_charges_e": {"C1": 0.3, "N5": -0.73, "C6": 0.3, "N10": -0.77}, "work_function_eV": {"the_layer_alone": 4.02, "with_it": 3.5}, "wavenumbers_cm-1": "259i 80 108 141 217 221 267 283 303 346 474 501 572 760 809 876 993 1048 1094 1145 1179 1359 1376 1390 1403 1407 1416 1433 2854 2856 2924 2928 2942 2945 3298 3416", "to_the_nearest_spectators_Å": ["H12–H(l) 2.54", "H2–H(l) 2.64", "H3–H(l) 2.94"], "structure_Å": "C1 0.00 0.00 2.77; H2 0.55 0.80 2.24; H3 0.66 -0.88 2.81; H4 -0.26 0.31 3.80; N5 -1.20 -0.34 2.01; C6 -2.09 -1.21 2.78; H7 -3.06 -1.29 2.25; H8 -1.66 -2.22 2.82; H9 -2.23 -0.82 3.80; N10 -2.17 1.34 1.90; H11 -1.53 1.96 2.42; H12 -3.01 1.14 2.45; Rh(s) -1.02 -0.66 0.00; Rh(s) -2.36 1.64 -0.05; H(l) -5.27 -0.01 2.45; H(l) 2.33 2.75 2.40; H(l) 2.99 -2.66 2.52"}}, "notes": ["Some of the clean face's values are from a cell of another width.", "In RPBE the reactant lies above the free molecule at this structure, so barriers and rates from that state mean little there."], "doubts": ["The barrier to getting through the layer from the gas has no estimate here, and may be what limits this step."], "run_times": ["a search for a fragment's layers with the learned potential PET-MAD (160 atoms): 1,438 s on 16 vCPUs (AMD EPYC).", "anneals by molecular dynamics, and relaxations with a learned potential, and not DFT (130 atoms): 100 s on one shared H100.", "relaxations with a learned potential, and not DFT (130 atoms): 1 s on one shared H100.", "rev-vdW-DF2 relaxation of a slab in our DFT code, 4 runs (130 atoms): 118 to 147 s each on 16 vCPUs (AMD EPYC).", "rev-vdW-DF2 single point on a slab in our DFT code, with a search for lower electronic states, 4 runs (130 to 142 atoms): 82 to 833 s each on 16 vCPUs (AMD EPYC).", "a search for a fragment's poses with the learned potential PET-MAD (112 atoms): 608 s on 16 vCPUs (AMD EPYC).", "a search for a step's saddles with the learned potential PET-MAD, 2 runs (112 to 142 atoms): 1,570 to 2,460 s each on 16 vCPUs (AMD EPYC, Intel Xeon).", "a search for a fragment's poses among spectators with the learned potential PET-MAD (142 atoms): 552 s on 16 vCPUs (Intel Xeon).", "rev-vdW-DF2 search for a saddle and its ends in our DFT code, with the learned potential PET-MAD choosing the steps (142 atoms): 2,184 s on 16 vCPUs (Intel Xeon).", "r²SCAN+rVV10 single point on a slab in our DFT code, with a search for lower electronic states, 2 runs (130 to 142 atoms): 381 to 442 s each on 16 vCPUs (AMD EPYC).", "optB88-vdW single point on a slab in our DFT code, with a search for lower electronic states, 2 runs (130 to 142 atoms): 104 to 140 s each on 16 vCPUs (AMD EPYC, Intel Xeon).", "RPBE single point on a slab in our DFT code, with a search for lower electronic states, 2 runs (130 to 142 atoms): 120 to 123 s each on 16 vCPUs (AMD EPYC, Intel Xeon).", "rev-vdW-DF2 force constants of an adsorbate by finite differences in our DFT code, 2 runs (142 atoms): 1,086 to 1,614 s each on 16 vCPUs (AMD EPYC, Intel Xeon)."]}